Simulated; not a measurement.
{"formula": "Rb2NdYS4", "space_group": "P2/m", "property": "effective masses", "method": {"name": "r²SCAN+rVV10 without spin–orbit coupling or phonons, as the bare bands' conductivity masses, averaged over each edge's carriers at 300 K", "program": "Our DFT code and BoltzTraP2 26.3.1", "known_error": "We have no test with 4f electrons in the core, and in our tests against HSE06 with spin–orbit coupling, r²SCAN's mean masses were 8% off for the electrons of 12 semiconductors and 13% off for the holes of nine, which were mostly too light."}, "notes": ["A carrier's mass is the harmonic mean over directions.", "The distance to the next band is the least at one k-point, among the states within 0.1 eV of the edge.", "Real 4f levels, which are left out, can lie within the gap, and then take the place of a band edge.", "The remaining notes are on the crystal's structure and ground state.", "Nd is calculated as trivalent, with its 4f electrons held in the core, so their moment and levels are left out. Its PAW file is pslibrary's, regenerated with an added f projector that was set by agreement with VASP.", "The gap in r²SCAN+rVV10 is usually too narrow, but the 4f levels that are left out, above all Pr's and Tb's, can really lie inside a wide gap, and make the real one narrower still."], "values": {"electron_mass_mₑ": 0.58, "electron_masses_by_direction_mₑ": {"along b": 0.5, "at 6° from a": 0.56, "at 6° from the normal to the ab plane": 0.73}, "electron_density_of_states_mass_mₑ": 1.2, "effective_density_of_conduction_states_at_300_K_per_cm3": 3.2e+19, "conduction_bottom_at": "Γ", "distance_to_the_next_conduction_band_eV": 0.01, "hole_mass_mₑ": 0.92, "hole_masses_by_direction_mₑ": {"along a": 0.66, "along b": 0.67, "normal to the ab plane": 3.9}, "hole_density_of_states_mass_mₑ": 1.8, "effective_density_of_valence_states_at_300_K_per_cm3": 5.8e+19, "valence_top_at": "Γ", "distance_to_the_next_valence_band_eV": 0.0}, "structure": {"cell": {"a": 7.138, "b": 4.12, "c": 7.983, "beta": 107.33}, "sites": [["Rb", "1a", 0, 0, 0], ["Rb", "1e", 0.5, 0.5, 0], ["Nd", "1f", 0, 0.5, 0.5], ["Y", "1g", 0.5, 0, 0.5], ["S", "2m", 0.2405, 0, 0.6986], ["S", "2n", 0.2755, 0.5, 0.3046]], "relaxed_in": "r²SCAN+rVV10", "starting_structure": "a calculated one from the Alexandria database"}, "ground_state": {"method": "r²SCAN+rVV10", "program": "our DFT code", "energy_above_hull_meV_per_atom": 5, "magnetic_order_without_4f_moments": "none"}, "notes_on_the_results": {"notes": ["Two bands meet at the valence top, to within 5 meV."]}, "run_times": {"this_property": ["Our DFT code, r²SCAN+rVV10 single point with band energies, 5 runs (8 atoms, 48 k-points): from 6 s (bands at 263 k-points) to 14 s (bands at 320 k-points) on 16 vCPUs (Intel Xeon), summing to 46 s.", "BoltzTraP2, band interpolation and Boltzmann transport (8 atoms, 6 bands, 593 irreducible k-points): 5 s on 4 vCPUs (AMD EPYC).", "Together these used 13 vCPU-minutes."]}}